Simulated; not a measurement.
{"film": "Rh", "face": "Rh(111)", "precursor": "Rh(C2H4)2Cp", "co_reactants": ["N2O"], "abbreviations": {"CpH": "cyclopentadiene, C5H6", "Cp": "cyclopentadienyl, C5H5"}, "about": "A calculated cycle of thermal atomic layer deposition (ALD), in growth on one face of the film itself, so it says nothing of nucleation on another material. Its values are calculated, and use a measurement only where they say so. The precursor and the process may never have been tried, and volatility wasn't calculated. * marks an adsorbed species, (g) a gas and (s) a solid. Formulas show which atoms are joined, and no multiple bonds.", "caveat": "In rev-vdW-DF2's tests of this slab with Cl, CO and an adatom, a finer k-mesh than the energies' moved an energy of adsorption by up to 0.01 eV (0.6%), a wider cell (where the site was the same) by 0.04 eV (2.1%), and more held layers by 0.06 eV (3.0%), where the percentages are of those energies' mean size. The clean slab has no moment in rev-vdW-DF2, but r²SCAN+rVV10 has a magnetic state that is 3 meV an atom lower, which isn't used.", "series": ["Thermal ALD on Rh(111) with N2O, in which the metal's precursor changes", "Thermal ALD on Rh(111) from Rh(C2H4)2Cp, in which the co-reactant changes", "Thermal ALD from Rh(C2H4)2Cp and N2O, in which the film or its face changes"], "conditions": "Rh(C2H4)2Cp at 10 Pa for 2 s, then N2O at 100 Pa for 10 s, each followed by 5 s in vacuum.", "method": {"slab": "The slab was cut from the crystal at rev-vdW-DF2's lattice (a = 3.811 Å), and is 6.6 Å thick, with its lowest 50% of atoms held.", "dft": "Plane-wave PAW DFT in our DFT code. Each adsorbed fragment and each step was calculated alone on a slab about 11 to 14 Å wide. Learned potentials proposed poses and paths, and rev-vdW-DF2 gave the structures and the adsorbates' harmonic vibrations. r²SCAN+rVV10, optB88-vdW and RPBE are single points on those. optB88-vdW is close kin to rev-vdW-DF2, so their agreement shows little. RPBE has no dispersion, and can leave a molecule unbound on those structures, which acts as a false barrier to its landing, so its kinetics means little for bulky precursors.", "network": "The steps were listed by rule: the loss of each ligand, the scissions of small fragments, chosen transfers of H and of ligands, and the ways to volatile products. A step outside that list may be faster. A metal complex or silane that any of our cycles doses is taken only in the pose in which it lands, even where a step makes it on the face. Some have a form that is lower by 0.2 to about 2 eV, so such a step can be far too slow. A larger ligand breaks down only by the one or two routes that a rough search with the learned potential PET-MAD found easiest, and takes H in one order. That choice matters: for one Ru precursor, adding other cycles' carbon fragments cut the growth 7 to 600 times, and the precursor's own deposition thousands of times.", "rates": "Harmonic transition-state theory, on the adsorbates' own modes less a saddle's lowest, with those under 50 cm⁻¹ raised to that, and ideal gases with their full entropy. There's no tunnelling, and equivalent paths count once. Diffusion and a molecule's landing in its adsorbed state are assumed to have no barrier. An atom joins or leaves a solid, with no barrier, as a bare adatom. On a flat face a lone one usually lies well above the solid, so the last ligand may leave more easily at a real step or island. A metal atom can also do so with one of the face's O, as at a kink, and in a further run with one halogen. Either can give etching, which may or may not be real. Where DFT's layers of a compound film's own elements, or of Al or Zn, gather into islands, atoms also pass straight between those and the solids, which can speed etching as well as growth, though a step's values are a lone adatom's. Other atoms first have to leave theirs.", "simulation": "Our own mean-field rate equations, with 15 sites a nm² and nothing fitted to measurements, ran from the clean face for up to 100 cycles. Residues can go on building up for thousands, so even a growth that isn't marked as still changing may later fall, or stop. By-products never return, one with a metal, Si or B but no C or H leaves no faster than its vapour pressure in that functional allows (where it isn't also a reactant, and the calculated solids and 100 Pa of O2 can make it up; RPBE's is often many powers of ten above the others', and can give false etching), and the face keeps its structure. In a cycle, residues stay on top and block the face, and a solid that their chemical potentials favour is only noted. The precursor was also run by itself, on the steps that all its cycles on this face share, and once more with its metal's carbides, nitrides, oxides and phosphides free to grow and one atomic layer of the film within reach. Any carbon of its own can also become graphite, with no barrier, in a third such run, and in no other. In those three its own O, and its N except on a nitride, are crowded as its other fragments are. No other solid has a surface of its own, so the model can miss the growth of an oxide that ends a real window. The cycles ended sooner only where they repeated exactly, or were very slow to integrate. Any others are marked as still changing if their deposit varied by over 5% plus 0.005 atoms a nm² in the last 30, unless they swing. A swing's mean can depend on the time steps. Bare foreign adatoms that are under 1e-20 a site name no solid, unless the face also holds islands of them, or bare carbon chains.", "crowding": "A fragment's binding weakens as in DFT's layers of it, or of one with the same two or more atoms other than H, and steeply beyond the densest, which a small cell can make too sharp for a large ligand. Any other, and NH3, is raised by the layer's spreading pressure times its van der Waals footprint, and if it's volatile by at most its binding. Any attraction in DFT's layers is left out, unless single atoms gather into islands. A gas with a calculated vapour pressure counts as volatile above 1e-4 Pa, a sharp switch that can itself start or stop the growth. Only this cycle's own layers lend their curves, so another cycle on this face may crowd the same fragment differently. A molecule that may lie on top of the layer takes almost no room, so one that evaporates slowly can pile up past a layer. A metal complex's saddle is raised as its reactants are, and any other by the mean of its two sides. There are no hydrogen bonds between unlike species, so NH3 and H2O are hindered too much. In 5678 of our rev-vdW-DF2 calculations of a fragment or a saddle in a layer of another, made after this rule was chosen, the mean rise was 0.52 eV, and 0.80 eV by this rule, whose mean error was 0.50 eV (77% of the rises' mean size). 40% of those layers were of O, CO, Cl or F, and 75% on pure metals. A full layer can jam, since a step's products need their whole size in it, which can give a false lack of growth. Growth can be very sensitive to those sizes: making one residue 7% smaller cut one cycle's a hundredfold, and giving fragments that differ only in H their own sizes, in place of one, moved some onsets by over 200 K, in several functionals alike. The model also assumes that H crowds only H, that bare metal atoms crowd only each other, that a co-reactant's own O, N, halogen, Si, B, Al or Zn species crowd only each other (but for O beside a halide or oxide precursor), and that all the rest crowd each other. In DFT's layers those groups do crowd each other. The assumption stands in for a real layer's defects and for reactions on top of it, so the groups' amounts can add up to more than a real face holds. One further run has a single group. Where a layer was calculated in two cells, and its lone fragment binds more strongly in the wider one than in the narrower, that gain is left out, as is any smaller repulsion."}, "checks_against_measurements": ["This model missed our pass mark against published processes (70% of each outcome right, and temperatures within 50 K, better than guessing their median and 75% in order). So did an earlier version, whose cases guided its changes. It ran at its own doses, on flat faces, and is fitted to no case, but wasn't built blind to any. Growth counted, self-limited or not, at any temperature that the paper tried, unless one foreign solid stayed favoured. The figures are rev-vdW-DF2's. Its new cases are too few for a pass. Of 6 processes that grew the metal, it grew it in 3, but all of those are just old cases with one more dose. In 6 that grew an oxide or a nitride, it grew no metal, but nothing else either. For 7 precursors, its temperatures of decomposition were a mean 219 K from the published ones (42% of the absolute temperature; +162 K with its sign), or 120 K (23%; +40 K) if their carbon can become graphite, against 85 K for guessing their median. Many of the published ones are only upper bounds, and one is disputed. On the old cases, which are no test of the changes, it grew the metal in 19 of the 24 that did (RPBE in 4, and rev-vdW-DF2 in 2 if every adsorbate crowds every other), and wrongly in 3 of the 11 that didn't. It was off by 78 K (16%; +58 K) in 18 lowest reported temperatures of growth, against 47 K for guessing, and by 267 K (50%; +255 K) in 8 of decomposition, or 126 K (24%; +37 K) with graphite, against 86 K. Temperatures outside 50 to 650 °C count as those ends, and without graphite 9 of the 15 precursors didn't decompose below 650 °C. Most of the processes that grew the metal burn the ligands of Ru, Rh or Ir, and none confirms the model's growth from a chloride, or of a silicide or an aluminide.", "Against the tabulated enthalpies of 26 whole reactions of 12 precursors (halides, carbonyls and RuO₄), for each molecule of precursor, the mean absolute error was 1.57 eV (47% of the mean size) in rev-vdW-DF2, 1.59 (47%) in r²SCAN+rVV10, 1.94 (57%) in optB88-vdW and 1.76 (52%) in RPBE. Every one was too far uphill in every method, so the methods' spread doesn't show this error. VASP repeated three of them in all but RPBE, and was a further 0.05 to 0.36 eV uphill (2% to 13% of the error). In rev-vdW-DF2, 93 differences between them of over 0.3 eV (5.1 on average) were 15% off, and 95% had the right sign. So rev-vdW-DF2 missed our pass mark (0.5 eV and 15%). For 3 that burn two precursors' ligands, the mean absolute error was 5.53 eV (8.9% of the mean size) in rev-vdW-DF2, 4.46 (7.1%) in r²SCAN+rVV10, 5.67 (9.1%) in optB88-vdW and 4.88 (7.8%) in RPBE. So rev-vdW-DF2 missed our pass mark (the same).", "Against 15 barriers of small molecules on Ru, Rh, Ir and NiAl, derived from measurements (three are those of functionals that match molecular beams, one of them RPBE), the mean absolute error was 0.41 eV (46% of the mean size) in rev-vdW-DF2, 0.50 (55%) in r²SCAN+rVV10, 0.35 (39%) in optB88-vdW and 0.16 (18%) in RPBE. On average rev-vdW-DF2 put the 7 from the gas 0.56 eV (77%) too low, the 5 splittings on the surface 0.29 eV (31%) too low and the 3 recombinations 0.28 eV (22%) too high. In rev-vdW-DF2, 29 differences between them of over 0.2 eV (0.87 on average) were 58% off, and 86% had the right sign. So rev-vdW-DF2 missed our pass mark (0.2 eV and 25%, with differences under 50% off and 85% right in sign). RPBE met it. Trends between faces are barely tested. No measured case had a halogen, a precursor or a large ligand, or was on Mo or a silicide.", "Against 9 binding energies of H, O and small molecules on Ru, Rh and Ir, derived from measurements, the mean absolute error was 0.33 eV (29% of the mean size) in rev-vdW-DF2, 0.49 (43%) in r²SCAN+rVV10, 0.33 (29%) in optB88-vdW and 0.29 (25%) in RPBE. In rev-vdW-DF2, all of them were too strong. RPBE's error is mostly that of NH₃ and two alkanes, which it binds too weakly or not at all. In rev-vdW-DF2, 7 differences between them of over 0.2 eV (0.61 on average) were 25% off, and 100% had the right sign. So rev-vdW-DF2 missed our pass mark (0.2 eV and 25%, with differences under 50% off and 85% right in sign). Trends between faces are barely tested. No measured case had a halogen, a precursor or a large ligand, or was on Mo or a compound."], "this_network": {"fragments": 88, "steps": {"with a saddle": 149, "with an estimated top": 5, "left out for want of a value": 1}, "layers": 19, "left_out": ["CH2* + O* → CH* + OH*"]}, "how_steps_are_given": "Each functional's list is the reaction energy and the barrier (electronic, in eV), and log10 of the rate constant per second at 200, 300 and 400 °C. All are for the bare face, and count from reactants that lie apart, so crowding changes them. A rate is the constant times each reactant's coverage, and a landing's is for one site at its dose's pressure. The bonds and the prefactor are rev-vdW-DF2's, and the prefactor goes with the electronic barrier at 300 °C. The lists of fastest steps rank only scissions, chosen transfers and desorption, and not additions or most other reverse steps, which may be faster.", "cycle": {"simulation": "rev-vdW-DF2's at 350 °C", "outcome": "self-limited growth", "its last cycle's balance for each Rh atom, to two figures, without traces but with side reactions, which an endless supply of gas can make huge": "Rh(C2H4)2Cp(g) + 15 N2O(g) → Rh(s) + 1.1 C2H4(g) + 6 CO2(g) + 0.15 HCN(g) + 0.79 CO(g) + 2.4 H2(g) + 15 N2(g) + 0.19 NO(g) + 1.9 H2O(g)", "route": "One closed route along that cycle's net flows, for one unit of Rh. Others run beside it, so its net reaction needn't be the balance.", "net": {"reaction": "Rh(C2H4)2Cp(g) + 25/2 N2O(g) → Rh(s) + 2 C2H4(g) + 5 CO2(g) + 25/2 N2(g) + 5/2 H2O(g)", "electronic energy, and free energy at 200, 300 and 400 °C with each gas at 1 bar, in eV": {"rev-vdW-DF2": [-29.55, -36.27, -37.54, -38.84], "r²SCAN+rVV10": [-30.88, -37.6, -38.88, -40.17], "optB88-vdW": [-30.71, -37.44, -38.71, -40.0], "RPBE": [-30.85, -37.58, -38.85, -40.14]}, "agreement": "The functionals agree on the sign at 300 °C, where they differ by up to 1.34 eV, or 3% of its mean size.", "by_other_methods": {"about": "Enthalpy at 298 K, partly from measurement. The gases and the solid's free atoms are in each method, in Gaussians, with rev-vdW-DF2's vibrations. The atoms condense by their elements' measured enthalpies of sublimation (CRC Handbook, 2000), and a compound forms from its elements in rev-vdW-DF2. It has no spin–orbit coupling, whose lowering of a heavy atom would put deposition further downhill. No rate or simulation uses it. Against the tabulated enthalpies of 12 reductions of gaseous halides and oxides by H₂, the mean absolute error was 0.46 eV (20% of the mean size) in ωB97M-V, 0.55 (23%) in ωB97M(2) and 0.35 (15%) in CCSD(T). So ωB97M-V missed our pass mark (0.5 eV and 15%). On the 26 reactions by which the slabs' methods were checked, the mean absolute error was 0.72 eV (21% of the mean size) in ωB97M-V, 0.85 (25%) in ωB97M(2) and 0.32 (9.4%) in CCSD(T). On the 3 that burn ligands, the mean absolute error was 1.68 eV (2.7% of the mean size) in ωB97M-V, 1.68 (2.7%) in ωB97M(2) and 0.32 (2.1%) in CCSD(T) (on the 1 that gave a value). No scored case had Rh or Ir.", "enthalpy_at_25_°C_eV": {"CCSD(T)": -38.98, "ωB97M-V": -39.31, "ωB97M(2)": -38.2}}}, "doses": [{"dose": "Rh(C2H4)2Cp", "sum": "Rh(C2H4)2Cp(g) + 7/2 O* → Rh(s) + CCHCHC* + 2 C2H4(g) + CO2(g) + 3/2 H2O(g)", "steps": [{"step": "Rh(C2H4)2Cp(g) → Rh(C2H4)2(Cp)*", "rev-vdW-DF2": [-1.41, 0.0, 3.7, 3.7, 3.7], "r²SCAN+rVV10": [-1.77, 0.0, 3.7, 3.7, 3.7], "optB88-vdW": [-1.38, 0.0, 3.7, 3.7, 3.7], "RPBE": [0.27, 0.27, -3.8, -3.2, -2.7]}, {"step": "Rh(C2H4)2(Cp)* → Rh(cyclo[CCHCHCHCH])(C2H4)2* + H*", "rev-vdW-DF2": [-1.73, 0.59, 7.9, 8.8, 9.4], "r²SCAN+rVV10": [-1.95, 0.61, 7.6, 8.6, 9.3], "optB88-vdW": [-1.64, 0.6, 7.7, 8.7, 9.3], "RPBE": [-0.91, 0.58, 8.0, 8.9, 9.5], "bonds_at_the_saddle": "C–H 1.56 Å", "log10_prefactor": 13.9}, {"step": "Rh(cyclo[CCHCHCHCH])(C2H4)2* → Rh(C2H4)2* + cyclo[CCHCHCHCH]*", "rev-vdW-DF2": [0.53, 0.53, 7.2, 8.2, 8.9], "r²SCAN+rVV10": [0.51, 0.61, 6.2, 7.4, 8.2], "optB88-vdW": [0.51, 0.51, 7.9, 8.8, 9.4], "RPBE": [0.4, 0.4, 8.7, 9.5, 10.0], "bonds_at_the_saddle": "Rh–C 2.85 Å", "log10_prefactor": 12.9}, {"step": "Rh(C2H4)2* → Rh(C2H4)* + C2H4*", "rev-vdW-DF2": [-0.11, 0.09, 11.3, 11.4, 11.5], "r²SCAN+rVV10": [-0.08, 0.11, 11.2, 11.4, 11.5], "optB88-vdW": [-0.11, 0.11, 11.2, 11.3, 11.4], "RPBE": [-0.23, 0.16, 10.7, 10.9, 11.1], "bonds_at_the_saddle": "Rh–C 2.60 Å", "log10_prefactor": 12.3}, {"step": "cyclo[CCHCHCHCH]* → CHCHCHCHC*", "rev-vdW-DF2": [-0.57, 0.85, 4.3, 5.8, 6.9], "r²SCAN+rVV10": [-0.67, 0.87, 4.1, 5.6, 6.7], "optB88-vdW": [-0.51, 0.9, 3.8, 5.4, 6.5], "RPBE": [-0.5, 0.89, 3.9, 5.4, 6.6], "bonds_at_the_saddle": "C–C 1.98 Å", "log10_prefactor": 13.3}, {"step": "CHCHCHCHC* → CCHCHCHC* + H*", "rev-vdW-DF2": [-0.23, 0.39, 10.6, 11.1, 11.6], "r²SCAN+rVV10": [-0.3, 0.35, 11.0, 11.5, 11.9], "optB88-vdW": [-0.21, 0.42, 10.2, 10.8, 11.3], "RPBE": [-0.27, 0.37, 10.8, 11.3, 11.7], "bonds_at_the_saddle": "C–H 1.50 Å", "log10_prefactor": 14.5}, {"step": "Rh(C2H4)* → Rh* + C2H4*", "rev-vdW-DF2": [0.35, 0.52, 6.8, 7.7, 8.4], "r²SCAN+rVV10": [0.32, 0.46, 7.4, 8.2, 8.8], "optB88-vdW": [0.35, 0.52, 6.7, 7.7, 8.3], "RPBE": [0.61, 0.83, 3.4, 4.9, 6.0], "bonds_at_the_saddle": "Rh–C 2.78 Å", "log10_prefactor": 12.3}, {"step": "C2H4* → C2H4(g)", "times": "2", "rev-vdW-DF2": [1.26, 1.26, 3.3, 5.4, 6.9], "r²SCAN+rVV10": [1.49, 1.49, 0.7, 3.3, 5.1], "optB88-vdW": [1.23, 1.23, 3.6, 5.7, 7.2], "RPBE": [0.51, 0.51, 11.2, 12.0, 12.5], "log10_prefactor": 16.5}, {"step": "Rh* → Rh(s)", "reaction_energy_eV": {"rev-vdW-DF2": -1.55, "r²SCAN+rVV10": -1.62, "optB88-vdW": -1.47, "RPBE": -1.36}}, {"step": "CCHCHCHC* + O* → CCHCHCHCO*", "rev-vdW-DF2": [0.28, 1.66, -4.6, -1.5, 0.6], "r²SCAN+rVV10": [0.32, 1.81, -6.2, -2.8, -0.5], "optB88-vdW": [0.32, 1.68, -4.8, -1.7, 0.5], "RPBE": [0.29, 1.7, -5.0, -1.9, 0.4], "bonds_at_the_saddle": "C–O 1.89 Å", "log10_prefactor": 13.1}, {"step": "CCHCHCHCO* → CHCHCHC* + CO*", "rev-vdW-DF2": [-0.66, 0.7, 6.7, 8.0, 8.8], "r²SCAN+rVV10": [-0.68, 0.77, 6.0, 7.3, 8.3], "optB88-vdW": [-0.6, 0.71, 6.6, 7.9, 8.8], "RPBE": [-0.77, 0.53, 8.6, 9.5, 10.1], "bonds_at_the_saddle": "C–C 1.82 Å", "log10_prefactor": 14.1}, {"step": "CHCHCHC* → CCHCHC* + H*", "rev-vdW-DF2": [-0.25, 0.33, 10.8, 11.2, 11.5], "r²SCAN+rVV10": [-0.31, 0.3, 11.0, 11.4, 11.7], "optB88-vdW": [-0.21, 0.38, 10.2, 10.7, 11.1], "RPBE": [-0.23, 0.36, 10.4, 10.9, 11.3], "bonds_at_the_saddle": "C–H 1.57 Å", "log10_prefactor": 14.1}, {"step": "CO* + O* → CO2*", "rev-vdW-DF2": [0.95, 1.43, -2.1, 0.6, 2.5], "r²SCAN+rVV10": [1.12, 1.54, -3.2, -0.3, 1.7], "optB88-vdW": [0.86, 1.39, -1.6, 1.0, 2.9], "RPBE": [0.38, 1.36, -1.2, 1.3, 3.1], "bonds_at_the_saddle": "O–C 1.78 Å", "log10_prefactor": 13.2}, {"step": "CO2* → CO2(g)", "rev-vdW-DF2": [0.17, 0.17, 12.3, 12.4, 12.5], "r²SCAN+rVV10": [0.27, 0.27, 11.3, 11.6, 11.8], "optB88-vdW": [0.23, 0.23, 11.7, 11.9, 12.1], "RPBE": [-0.11, 0.0, 13.0, 13.1, 13.1], "log10_prefactor": 14.0}, {"step": "H* + O* → OH*", "times": "3", "rev-vdW-DF2": [0.29, 1.29, 0.6, 2.9, 4.5], "r²SCAN+rVV10": [0.29, 1.4, -0.6, 1.9, 3.7], "optB88-vdW": [0.25, 1.3, 0.4, 2.8, 4.4], "RPBE": [0.3, 1.27, 0.8, 3.1, 4.7], "bonds_at_the_saddle": "O–H 1.36 Å", "log10_prefactor": 14.2}, {"step": "2 OH* → H2O* + O*", "times": "3/2", "rev-vdW-DF2": [-0.26, 0.11, 12.1, 12.2, 12.2], "r²SCAN+rVV10": [-0.11, 0.26, 10.5, 10.9, 11.1], "optB88-vdW": [-0.26, 0.11, 12.1, 12.2, 12.2], "RPBE": [-0.53, 0.0, 13.0, 13.1, 13.1], "bonds_at_the_saddle": "O–H 1.32 Å, H–O 1.14 Å", "log10_prefactor": 13.2}, {"step": "H2O* → H2O(g)", "times": "3/2", "rev-vdW-DF2": [0.5, 0.5, 10.1, 10.8, 11.3], "r²SCAN+rVV10": [0.64, 0.64, 8.6, 9.6, 10.2], "optB88-vdW": [0.51, 0.51, 10.0, 10.7, 11.2], "RPBE": [0.08, 0.08, 13.0, 13.1, 13.1], "log10_prefactor": 15.2}]}, {"dose": "N2O", "sum": "CCHCHC* + 25/2 N2O(g) → 4 CO2(g) + 25/2 N2(g) + H2O(g) + 7/2 O*", "steps": [{"step": "N2O(g) → N2O*", "times": "25/2", "rev-vdW-DF2": [-0.6, 0.0, 5.1, 5.0, 5.0], "r²SCAN+rVV10": [-0.79, 0.0, 5.1, 5.0, 5.0], "optB88-vdW": [-0.57, 0.0, 5.1, 5.0, 5.0], "RPBE": [0.22, 0.22, -0.8, -0.3, 0.1]}, {"step": "N2O* → N2* + O*", "times": "25/2", "rev-vdW-DF2": [-2.52, 0.21, 11.7, 12.1, 12.3], "r²SCAN+rVV10": [-2.7, 0.24, 11.3, 11.8, 12.1], "optB88-vdW": [-2.65, 0.1, 12.8, 13.0, 13.1], "RPBE": [-2.58, 0.17, 12.1, 12.4, 12.6], "bonds_at_the_saddle": "N–O 1.54 Å", "log10_prefactor": 13.9}, {"step": "N2* → N2(g)", "times": "25/2", "rev-vdW-DF2": [0.64, 0.64, 9.1, 10.1, 10.8], "r²SCAN+rVV10": [0.76, 0.76, 7.8, 9.0, 9.9], "optB88-vdW": [0.63, 0.63, 9.2, 10.2, 10.9], "RPBE": [0.21, 0.21, 13.0, 13.1, 13.1], "log10_prefactor": 15.7}, {"step": "CCHCHC* + O* → CCHCHCO*", "rev-vdW-DF2": [0.0, 1.73, -4.7, -1.5, 0.8], "r²SCAN+rVV10": [0.07, 1.94, -6.9, -3.3, -0.8], "optB88-vdW": [-0.02, 1.65, -3.8, -0.8, 1.4], "RPBE": [-0.1, 1.61, -3.4, -0.4, 1.7], "bonds_at_the_saddle": "C–O 1.89 Å", "log10_prefactor": 13.8}, {"step": "CCHCHCO* → CHCHC* + CO*", "rev-vdW-DF2": [-0.43, 0.87, 4.9, 6.5, 7.6], "r²SCAN+rVV10": [-0.47, 0.92, 4.3, 6.0, 7.2], "optB88-vdW": [-0.42, 0.87, 4.9, 6.5, 7.6], "RPBE": [-0.56, 0.68, 6.9, 8.1, 9.0], "bonds_at_the_saddle": "C–C 1.80 Å", "log10_prefactor": 14.1}, {"step": "CHCHC* → CCHC* + H*", "rev-vdW-DF2": [0.23, 0.75, 6.4, 7.6, 8.4], "r²SCAN+rVV10": [0.19, 0.75, 6.4, 7.6, 8.4], "optB88-vdW": [0.32, 0.84, 5.5, 6.8, 7.8], "RPBE": [0.29, 0.81, 5.8, 7.1, 8.0], "bonds_at_the_saddle": "C–H 1.63 Å", "log10_prefactor": 14.2}, {"step": "CCHC* → CHC* + C*", "rev-vdW-DF2": [-0.02, 1.13, 2.1, 4.2, 5.6], "r²SCAN+rVV10": [-0.18, 1.13, 2.2, 4.2, 5.6], "optB88-vdW": [0.04, 1.13, 2.2, 4.2, 5.6], "RPBE": [0.07, 1.18, 1.6, 3.7, 5.2], "bonds_at_the_saddle": "C–C 2.15 Å", "log10_prefactor": 14.1}, {"step": "CHC* → CH* + C*", "rev-vdW-DF2": [-0.45, 0.87, 3.6, 5.2, 6.3], "r²SCAN+rVV10": [-0.57, 0.85, 3.9, 5.4, 6.5], "optB88-vdW": [-0.45, 0.86, 3.7, 5.2, 6.3], "RPBE": [-0.42, 0.87, 3.6, 5.1, 6.3], "bonds_at_the_saddle": "C–C 2.29 Å", "log10_prefactor": 12.8}, {"step": "CH* → C* + H*", "rev-vdW-DF2": [0.28, 1.03, 3.5, 5.2, 6.4], "r²SCAN+rVV10": [0.17, 0.98, 3.9, 5.6, 6.8], "optB88-vdW": [0.35, 1.09, 2.8, 4.6, 5.9], "RPBE": [0.37, 1.1, 2.7, 4.5, 5.9], "bonds_at_the_saddle": "C–H 1.61 Å", "log10_prefactor": 14.2}, {"step": "C* + O* → CO*", "times": "3", "rev-vdW-DF2": [-0.96, 1.84, -6.1, -2.7, -0.3], "r²SCAN+rVV10": [-0.79, 2.03, -8.2, -4.4, -1.8], "optB88-vdW": [-1.0, 1.84, -6.1, -2.7, -0.3], "RPBE": [-1.24, 1.8, -5.7, -2.4, 0.0], "bonds_at_the_saddle": "C–O 1.86 Å", "log10_prefactor": 13.5}, {"step": "CO* + O* → CO2*", "times": "4", "values": "as above"}, {"step": "CO2* → CO2(g)", "times": "4", "values": "as above"}, {"step": "H* + O* → OH*", "times": "2", "values": "as above"}, {"step": "2 OH* → H2O* + O*", "values": "as above"}, {"step": "H2O* → H2O(g)", "values": "as above"}]}]}, "competing_reactions": {"fastest_steps_of_each_reactant_and_ligand": {"Rh(C2H4)2(Cp)*": [{"step": "Rh(C2H4)2(Cp)* + O* → Rh(C2H4)2* + cyclo[CH(O)CHCHCHCH]*", "note": "Its top isn't a converged saddle, but is held where a learned potential's was.", "rev-vdW-DF2": [-0.9, 0.63, 8.4, 9.2, 9.8], "r²SCAN+rVV10": [-1.0, 0.47, 10.1, 10.6, 11.0], "optB88-vdW": [-0.9, 0.81, 6.4, 7.6, 8.4], "RPBE": [-0.31, 1.56, -1.5, 1.0, 2.8], "log10_prefactor": 14.7}, {"step": "Rh(C2H4)2(Cp)* → Rh(C2H4)2* + (Cp)*", "note": "Its top isn't a converged saddle, but is held where a learned potential's was.", "rev-vdW-DF2": [-1.89, 0.54, 8.0, 8.9, 9.6], "r²SCAN+rVV10": [-2.1, 0.61, 7.2, 8.3, 9.0], "optB88-vdW": [-1.87, 0.51, 8.3, 9.2, 9.8], "RPBE": [-1.26, 0.46, 8.8, 9.6, 10.2], "log10_prefactor": 13.7}, {"step": "Rh(C2H4)2(Cp)* → Rh(cyclo[CCHCHCHCH])(C2H4)2* + H*", "values": "as above"}, {"step": "Rh(C2H4)2(Cp)* → Rh(C2H4)2Cp(g)", "rev-vdW-DF2": [1.41, 1.41, 2.7, 5.2, 6.9], "r²SCAN+rVV10": [1.77, 1.77, -1.2, 2.0, 4.2], "optB88-vdW": [1.38, 1.38, 3.0, 5.5, 7.2], "RPBE": [-0.27, 0.0, 13.0, 13.1, 13.1], "log10_prefactor": 17.6}], "N2O*": [{"step": "N2O* → N2* + O*", "values": "as above"}, {"step": "N2O* → N2O(g)", "rev-vdW-DF2": [0.6, 0.6, 10.1, 11.2, 11.9], "r²SCAN+rVV10": [0.79, 0.79, 8.1, 9.5, 10.5], "optB88-vdW": [0.57, 0.57, 10.4, 11.4, 12.1], "RPBE": [-0.22, 0.0, 13.0, 13.1, 13.1], "log10_prefactor": 16.5}, {"step": "N2O* → NO* + N*", "rev-vdW-DF2": [-1.91, 0.2, 10.8, 11.1, 11.3], "r²SCAN+rVV10": [-2.05, 0.16, 11.2, 11.4, 11.6], "optB88-vdW": [-1.86, 0.19, 10.8, 11.1, 11.3], "RPBE": [-1.74, 0.37, 8.9, 9.6, 10.0], "bonds_at_the_saddle": "N–N 1.62 Å", "log10_prefactor": 12.8}], "C2H4*": [{"step": "C2H4* → CH2CH* + H*", "rev-vdW-DF2": [-0.07, 0.45, 9.0, 9.5, 9.9], "r²SCAN+rVV10": [-0.17, 0.44, 9.0, 9.6, 10.0], "optB88-vdW": [0.08, 0.56, 7.8, 8.6, 9.1], "RPBE": [0.13, 0.62, 7.2, 8.1, 8.7], "bonds_at_the_saddle": "C–H 1.61 Å", "log10_prefactor": 13.5}, {"step": "C2H4* → C2H4(g)", "values": "as above"}, {"step": "C2H4* → 2 CH2*", "rev-vdW-DF2": [0.23, 1.23, 0.4, 2.6, 4.1], "r²SCAN+rVV10": [0.11, 1.25, 0.2, 2.4, 3.9], "optB88-vdW": [0.42, 1.32, -0.6, 1.7, 3.4], "RPBE": [0.47, 1.39, -1.3, 1.1, 2.8], "bonds_at_the_saddle": "C–C 1.97 Å", "log10_prefactor": 13.4}], "(Cp)*": [{"step": "(Cp)* → cyclo[CCHCHCHCH]* + H*", "rev-vdW-DF2": [0.69, 1.13, 2.8, 4.7, 6.0], "r²SCAN+rVV10": [0.66, 1.16, 2.6, 4.5, 5.9], "optB88-vdW": [0.74, 1.19, 2.3, 4.2, 5.6], "RPBE": [0.74, 1.19, 2.3, 4.2, 5.6], "bonds_at_the_saddle": "C–H 1.71 Å", "log10_prefactor": 14.7}, {"step": "(Cp)* → CHCHCHCHCH*", "rev-vdW-DF2": [0.36, 1.14, 1.6, 3.6, 5.0], "r²SCAN+rVV10": [0.31, 1.17, 1.3, 3.3, 4.8], "optB88-vdW": [0.44, 1.2, 0.9, 3.0, 4.5], "RPBE": [0.47, 1.23, 0.6, 2.8, 4.3], "bonds_at_the_saddle": "C–C 1.99 Å", "log10_prefactor": 13.6}, {"step": "(Cp)* + O* → cyclo[CCHCHCHCH]* + OH*", "rev-vdW-DF2": [0.98, 1.73, -3.6, -0.7, 1.5], "r²SCAN+rVV10": [0.95, 1.82, -4.6, -1.4, 0.8], "optB88-vdW": [1.0, 1.76, -4.0, -0.9, 1.2], "RPBE": [1.04, 1.77, -4.0, -1.0, 1.2], "bonds_at_the_saddle": "C–H 1.57 Å, H–O 1.13 Å", "log10_prefactor": 14.6}]}, "the_precursor_alone": {"about": "One dose and purge of the precursor on the clean face at 400 °C, in rev-vdW-DF2's simulation.", "gases_given_off_less_taken_up_per_nm2": {"H2(g)": 6.1, "C2H4(g)": 2.4, "Rh(C2H4)2Cp(g)": -2.3}, "left_on_each_nm2": {"CCHCHC*": 3.1, "CCHCHCHC*": 0.63, "C*": 0.25}, "one_of_its_routes": "Rh(C2H4)2Cp(g) → Rh(s) + CCHCHCHC* + 2 C2H4(g) + H2(g)", "steps": [{"step": "Rh(C2H4)2Cp(g) → Rh(C2H4)2(Cp)*", "values": "as above"}, {"step": "Rh(C2H4)2(Cp)* → Rh(cyclo[CCHCHCHCH])(C2H4)2* + H*", "values": "as above"}, {"step": "Rh(cyclo[CCHCHCHCH])(C2H4)2* → Rh(C2H4)2* + cyclo[CCHCHCHCH]*", "values": "as above"}, {"step": "Rh(C2H4)2* → Rh(C2H4)* + C2H4*", "values": "as above"}, {"step": "cyclo[CCHCHCHCH]* → CHCHCHCHC*", "values": "as above"}, {"step": "CHCHCHCHC* → CCHCHCHC* + H*", "values": "as above"}, {"step": "Rh(C2H4)* → Rh* + C2H4*", "values": "as above"}, {"step": "C2H4* → C2H4(g)", "times": "2", "values": "as above"}, {"step": "2 H* → H2*, with no saddle by assumption", "note": "Many starts of H2* fell apart as they relaxed on the learned potential PET-MAD, so the simulation lets it split and rejoin with no saddle, beside any path that has one. DFT didn't test that.", "reaction_energy_eV": {"rev-vdW-DF2": 0.57, "r²SCAN+rVV10": 0.62, "optB88-vdW": 0.53, "RPBE": 0.53}}, {"step": "H2* → H2(g)", "rev-vdW-DF2": [0.47, 0.47, 9.4, 10.2, 10.7], "r²SCAN+rVV10": [0.65, 0.65, 7.4, 8.6, 9.3], "optB88-vdW": [0.39, 0.39, 10.3, 10.9, 11.3], "RPBE": [0.22, 0.22, 12.0, 12.3, 12.6], "log10_prefactor": 14.3}, {"step": "Rh* → Rh(s)", "values": "as above"}]}, "by_thermodynamics": {"about": "Each reactant's most favourable overall reaction by itself or with the film, whatever its rate, among the calculated solids and this network's gases, by rev-vdW-DF2's free energy at 300 °C.", "Rh(C2H4)2Cp": {"reaction": "Rh(C2H4)2Cp(g) → Rh(s) + 23/4 C(s) + 13/4 CH4(g)", "electronic energy, and free energy at 200, 300 and 400 °C with each gas at 1 bar, in eV": {"rev-vdW-DF2": [-4.73, -6.01, -6.25, -6.48], "r²SCAN+rVV10": [-4.85, -6.12, -6.36, -6.59], "optB88-vdW": [-4.82, -6.1, -6.34, -6.57], "RPBE": [-3.99, -5.27, -5.51, -5.74]}, "agreement": "The functionals agree on the sign at 300 °C, where they differ by up to 0.85 eV, or 14% of its mean size."}, "N2O": {"reaction": "1/2 Rh(s) + N2O(g) → 1/2 RhO2(s) + N2(g)", "electronic energy, and free energy at 200, 300 and 400 °C with each gas at 1 bar, in eV": {"rev-vdW-DF2": [-1.69, -1.63, -1.61, -1.59], "r²SCAN+rVV10": [-1.93, -1.86, -1.84, -1.83], "optB88-vdW": [-1.89, -1.82, -1.8, -1.79], "RPBE": [-1.31, -1.25, -1.23, -1.21]}, "agreement": "The functionals agree on the sign at 300 °C, where they differ by up to 0.61 eV, or 38% of its mean size."}}, "decomposition_in_the_gas": {"method": "Single points in Gaussian bases in our DFT code, on PBE0-D3(BJ) structures, for the single steps that a search with the learned potential OrbMol-v2 found likeliest. Saddles have transition-state theory's rates, and bonds that break without one a ceiling, from rejoining at every collision. The rates are for 10 Pa of the vapour in 100 Pa of N2, and are forward ones alone, so less is lost where the products rejoin. Surfaces, chains and routes of several steps aren't counted, and can be far faster. Against 5 measured rates of silanes' and aluminium alkyls' eliminations at high pressure, the rates were off by a mean factor of 18.1 in ωB97M-V, 19.8 in PBE0-D3(BJ) and 86.0 in r²SCAN-D4. As free-energy barriers, in ωB97M-V, 8 differences between them of over 0.2 eV (0.68 on average) were 29% off, and 100% had the right sign. So ωB97M-V missed our pass mark (tenfold, with differences under 50% off and 85% right in sign). No transition metal's rate was checked, nor the slowing at low pressure. These rates aren't in the simulation.", "Rh(C2H4)2Cp": {"fastest_at_400_°C": "Rh(C2H4)2Cp → Rh(C2H4)Cp + C2H4", "log10 of a ceiling on the calculated channels' forward rate per second at 200, 300 and 400 °C": {"ωB97M-V": [0.8, 3.8, 5.6], "PBE0-D3(BJ)": [-0.7, 2.6, 4.8], "r²SCAN-D4": [-1.7, 1.7, 4.1], "ωB97M(2)": [-1.8, 1.7, 4.1], "CCSD(T)": [-0.9, 2.4, 4.7]}}, "N2O": {"fastest_at_400_°C": "N2O → N2 + O", "doubts": ["Some of these results are doubtful; see the notes after them."], "log10 of a ceiling on the calculated channels' forward rate per second at 200, 300 and 400 °C": {"ωB97M-V": [-8.2, -5.2, -3.2], "PBE0-D3(BJ)": [-12.3, -8.5, -5.9], "r²SCAN-D4": [-14.2, -10.2, -7.3], "ωB97M(2)": [-8.5, -5.5, -3.4], "CCSD(T)": [-7.4, -4.6, -2.6]}, "notes_on_the_results": {"doubts": ["The fastest channel, N2O → N2 + O, needs a change of spin, so its real rate may be lower by many powers of ten."]}}}}, "simulated_growth": {"about": "Simulated every 25 °C. Growth is the metal's atoms a nm² in the last cycle, and counts from 0.15. It's unlimited, as in chemical vapour deposition, if it's over 30 or if a dose of the precursor by itself still deposits over a quarter as much after 200 to 1,900 s of it, on the shared steps, which lack any traps or routes that this cycle's add. That deposit may then still be changing, by tenfold or more. What one reactant deposits otherwise is named at about that share, and etching is a net loss of the metal. Such rates assume an endless supply of gas. Self-limited growth needn't be saturated, since the cycle may clear the residues that stop a reactant by itself. A window is where growth is self-limited, the metal's share of the deposit is within 9 at.% of the film's, the precursor doesn't go on depositing with its residues, and no foreign solid is named. One is named only if it's favoured at the end of every dose (in unlimited growth, of the precursor's), among the elements and the incomplete set of compounds, nearly all binary, that were calculated. The face also has to hold over one atom a nm² of each of its foreign elements, even if only in whole ligands, so a solid may be favoured within a window too. Of several, the one that gains most for each of its atoms is named, though another may be more stable. All four functionals put every checked deposition from a halide, a carbonyl or RuO4 too far uphill, by about half of its enthalpy's mean size, so a lack of growth, or etching, may be false even where they agree.", "doubt": "The precursor's carbon has no sink in the model's main runs, so any that stays shuts the face, and limits the growth by assumption. A lack of deposition by the precursor alone, or a window's upper end, is therefore no sign that it's stable. In the other limit, if its carbon can also become graphite with no barrier, which may be too easy, the precursor alone first goes on depositing at 350 °C in rev-vdW-DF2. Only bare C atoms and chains become graphite, so any other fragments can jam the face, and delay that by over 100 K.", "rev-vdW-DF2": {"outcomes": {"50 to 175 °C": "no growth of Rh, with solid C favoured", "200 to 250 °C": "self-limited growth, with solid C favoured", "275 to 650 °C": "self-limited growth"}, "°C": [100, 150, 200, 250, 300, 350, 400], "Rh in a cycle": [0, 0, 0.32, 1.5, 2.6, 3.0, 3.3], "Rh from the precursor alone, with no sink for its carbon": [0.012, 0, 0, 0, 0, 0.0053, 0], "Rh from the precursor alone, if its residues can form solids, and its carbon graphite, with no barrier": [0.028, 0, 0, 0, 0, 0.2, 3.4], "still_changing_in_the_last_cycle": "225 to 250 °C", "C left in broken ligands by its first dose": [7.7, 14, 15, 16, 16, 16, 16], "at_175_°C_where_the_cycles_give_no_growth": {"left_on_each_nm2": {"O*": 6.9, "CCHCHC*": 4.0, "NO*": 0.47, "N*": 0.45}, "most_limiting_step": "CCHCHC* + O* → CCHCHCO*, in the dose and purge of N2O. Its barrier on the bare face is 1.73 eV. Made ten times faster both ways, it raises the growth a few cycles later from 0.091 to 0.38, the most of 35 tried that pile up no residue. Over the last 20 of 200 more cycles the mean growth is 0.28 with that haste, and 0.089 without."}}, "r²SCAN+rVV10": {"outcomes": {"50 to 225 °C": "no growth of Rh, with solid C favoured", "250 to 300 °C": "self-limited growth, with solid C favoured", "325 to 650 °C": "self-limited growth"}, "°C": [100, 150, 200, 250, 300, 350, 400], "Rh in a cycle": [0, 0, 0, 0.36, 2.6, 2.9, 2.9], "Rh from the precursor alone, with no sink for its carbon": [0, 0.01, 0, 0, 0, 0, 0], "Rh from the precursor alone, if its residues can form solids, and its carbon graphite, with no barrier": [0, 0.0099, 0.0068, 0, 0, 0.01, 3.1], "still_changing_in_the_last_cycle": "75 °C", "C left in broken ligands by its first dose": [8.4, 13, 15, 16, 16, 16, 16], "at_225_°C_where_the_cycles_give_no_growth": {"left_on_each_nm2": {"O*": 6.8, "CCHCHC*": 3.6, "N*": 0.91, "CCHC*": 0.88}, "most_limiting_step": "CCHCHC* + O* → CCHCHCO*, in the dose and purge of N2O. Its barrier on the bare face is 1.94 eV. Made ten times faster both ways, it raises the growth a few cycles later from 0.091 to 0.43, the most of 30 tried that pile up no residue. Over the last 20 of 200 more cycles the mean growth is 0.33 with that haste, and 0.091 without."}}, "optB88-vdW": {"outcomes": {"50 to 125 °C": "no growth of Rh, with solid C favoured", "150 to 225 °C": "self-limited growth, with solid C favoured", "250 to 650 °C": "self-limited growth"}, "°C": [100, 150, 200, 250, 300, 350, 400], "Rh in a cycle": [0, 0.19, 1.7, 2.5, 2.8, 3.4, 3.6], "Rh from the precursor alone, with no sink for its carbon": [0, 0, 0, 0, 0, 0.0054, 0], "Rh from the precursor alone, if its residues can form solids, and its carbon graphite, with no barrier": [0.0055, 0, 0, 0, 0, 0.11, 3.2], "still_changing_in_the_last_cycle": "100 °C", "C left in broken ligands by its first dose": [5.1, 13, 15, 16, 16, 16, 16], "at_125_°C_where_the_cycles_give_no_growth": {"left_on_each_nm2": {"O*": 7.9, "CCHCHC*": 3.5, "CCHC*": 0.94, "CCHCHCHC*": 0.067}, "most_limiting_step": "CCHCHC* + O* → CCHCHCO*, in the dose and purge of N2O. Its barrier on the bare face is 1.65 eV. Made ten times faster both ways, it raises the growth a few cycles later from 0.035 to 0.13, the most of 36 tried that pile up no residue. Over the last 20 of 200 more cycles the mean growth is 0.11 with that haste, and 0.035 without."}}, "RPBE": {"outcomes": {"50 to 650 °C": "no growth of Rh"}, "°C": [100, 150, 200, 250, 300, 350, 400], "Rh in a cycle": [0, 0, 0, 0, 0, 0, 0], "Rh from the precursor alone, with no sink for its carbon": [0, 0, 0, 0, 0, 0, 0], "Rh from the precursor alone, if its residues can form solids, and its carbon graphite, with no barrier": [0, 0, 0, 0, 0, 0, 0], "C left in broken ligands by its first dose": [0, 0, 0, 0, 0, 0, 0], "at_400_°C_where_the_cycles_give_no_growth": {"left_on_each_nm2": {"O*": 6.8}, "most_limiting_step": "Rh(C2H4)2(Cp)* → Rh(C2H4)2* + (Cp)*, in the dose and purge of Rh(C2H4)2Cp. Its barrier on the bare face is 0.46 eV. Made ten times faster both ways, it raises the growth a few cycles later from 7.4e-05 to 0.00071, the most of 32 tried that pile up no residue. Over the last 20 of 200 more cycles the mean growth is 0.00071 with that haste, and 7.4e-05 without."}}, "rev-vdW-DF2, if every adsorbate crowds every other": {"50 to 225 °C": "no growth of Rh, with solid C favoured", "250 to 300 °C": "self-limited growth, with solid C favoured", "325 °C": "self-limited growth", "350 to 400 °C": "no growth of Rh, with solid RhO2 favoured", "425 to 650 °C": "self-limited growth"}}, "one_simulated_cycle": {"about": "Cycle 5 of rev-vdW-DF2's simulation at 350 °C, on each nm². Only the largest amounts are given.", "doses": [{"dose": "Rh(C2H4)2Cp", "gases_given_off_less_taken_up": {"H2(g)": 6.8, "C2H4(g)": 3.1, "Rh(C2H4)2Cp(g)": -3.0, "CO(g)": 2.3, "H2O(g)": 2.1, "CO2(g)": 1.6, "HCN(g)": 0.32}, "left_after_its_purge": {"CCHCHC*": 4.0, "O*": 0.78, "C*": 0.25, "CCHCHCHC*": 0.095}}, {"dose": "N2O", "gases_given_off_less_taken_up": {"N2O(g)": -44, "N2(g)": 44, "CO2(g)": 16, "H2O(g)": 3.8, "NO(g)": 0.57, "H2(g)": 0.28, "HCN(g)": 0.14}, "left_after_its_purge": {"O*": 8.3, "CN*": 0.32}}]}, "simulated_window_up_to_400_°C": {"rev-vdW-DF2": "275 to 400 °C", "r²SCAN+rVV10": "325 to 400 °C", "optB88-vdW": "250 to 400 °C", "RPBE": "none", "agreement": "The functionals disagree on whether there is one.", "rev-vdW-DF2, if every adsorbate crowds every other": "325 °C", "rev-vdW-DF2, if the steps whose tops weren't found have no barrier": "275 to 400 °C", "what the precursor's own deposition leaves of each window if its carbon can also become graphite with no barrier": {"rev-vdW-DF2": "275 to 350 °C", "r²SCAN+rVV10": "325 to 375 °C", "optB88-vdW": "250 to 350 °C"}, "caveat": "Within rev-vdW-DF2's window, a long dose of the precursor by itself favours solid C. It might go on decomposing on that solid, which the model can't show, so a real window may end far lower.", "solids_within_a_cycle": "At 350 °C rev-vdW-DF2 favours solid C after Rh(C2H4)2Cp, by 0.72 eV an atom; and RhO2 after N2O, by 0.07 eV an atom. The model keeps such atoms on top, for another dose to remove, so a real film may be less pure, or that solid.", "self-limited growth, without the window's other conditions": {"rev-vdW-DF2": "200 to 400 °C", "r²SCAN+rVV10": "250 to 400 °C", "optB88-vdW": "150 to 400 °C", "RPBE": "none"}}}